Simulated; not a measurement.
{"formula": "MgSi2B12", "space_group": "Pnma", "property": "point defect", "of": {"defect": "C on Si's site", "site": ["Si", "4c", 0.0817, 0.25, 0.8679]}, "method": {"name": "HSE06 supercell at one k-point, with the atoms held where r²SCAN left them after a search in PBEsol, and corrected for its size", "program": "VASP 6.6.1, with our DFT code for the band gap and the permittivities, and pydefect 0.10.1 for the correction"}, "notes": ["VASP then ran HSE06 on one of the defect's structures and on the perfect cell, with the atoms held. Those are the states that were stable in r²SCAN or might become so, and the hybrid hasn't tested any other charge. The valence-band top is the perfect cell's highest level, moved by r²SCAN's step from its k-point to the true top, and the gap of 2.6 eV is HSE06's by our DFT code.", "An electron that might trap itself beside it wasn't sought. Only the nearest neighbours are listed, so longer bonds may be left out.", "The remaining notes are on the crystal's structure and ground state.", "The gap in r²SCAN is typically 20 to 30% too narrow, by our tests."], "caution": "Some of these results are doubtful; see the notes after them.", "structure": {"cell": {"a": 11.003, "b": 6.113, "c": 8.377}, "sites": [["Mg", "4c", 0.0709, 0.25, 0.1589], ["Si", "4c", 0.0817, 0.25, 0.8679], ["Si", "4c", 0.4155, 0.25, 0.1012], ["B", "4c", 0.1007, 0.25, 0.4454], ["B", "4c", 0.1534, 0.25, 0.6487], ["B", "4c", 0.3526, 0.25, 0.3454], ["B", "4c", 0.403, 0.25, 0.5569], ["B", "8d", 0.1693, 0.5148, 0.9668], ["B", "8d", 0.1728, 0.017, 0.5301], ["B", "8d", 0.2082, 0.5919, 0.1662], ["B", "8d", 0.213, 0.091, 0.3335]], "relaxed_in": "r²SCAN", "starting_structure": "a measured one from the Crystallography Open Database"}, "values": {"host_band_gap_eV": 2.64, "stable_charges": [0], "transition_levels": []}, "ground_state": {"method": "r²SCAN", "program": "our DFT code", "energy_above_hull_meV_per_atom": 0, "magnetic_order": "none"}, "notes_on_the_results": {"notes": ["Charges from +2 to −2 were calculated, in a supercell of 120 atoms whose images lie 10.4 Å apart. There, at one mean-value k-point, away from Γ, VASP relaxed 17 defect structures with PBEsol, and then, with r²SCAN, the best at each charge that the defect held. A relaxation stops, often at its first step in the second functional, once it is predicted to gain under 4 meV more in the first or 8 meV in the second, and that gain is counted. One that runs out of steps may have up to 50 meV left. The size correction (after Kumagai and Oba) uses a static permittivity of 9.2 to 11.9 by axis. Of two sites it is on the one that is lowest at a charge of 0, by 0.52 eV in PBEsol. Its other charges were started only there, and on another site its levels may differ.", "The defect is neutral at every Fermi level, with no level found in the gap. No positive state was found to be stable in the gap. No negative state was found to be stable in the gap.", "Counting from the valence-band top, the study from r²SCAN's energies, in the same gap, has no level in the gap.", "At a charge of 0, it has 4 B at 1.78 to 1.90 Å, where Si had 4 B at 2.00 to 2.06 Å.", "HSE06 often makes so wide a gap too narrow, by a few tenths of an eV or, in the widest, by over 2 eV, so levels may lie further from one edge or both than is given, and one just inside the true gap may be missed."], "on_the_method": {"known_error": "This sort of defect wasn't checked systematically, but donors' levels deeper than 0.1 eV were 0.3 eV from measured ones on average, and anion vacancies' 0.5 eV."}}, "run_times": {"this_property": ["Our DFT code, r²SCAN single point (60 atoms, 16 k-points): 11 s on 4 vCPUs (AMD EPYC).", "Our DFT code, HSE06 single point with band energies (60 atoms, 16 k-points, bands at 4 k-points): 3.1 min on 32 vCPUs (AMD EPYC).", "Our DFT code, r²SCAN single point with band energies (60 atoms, 54 k-points, bands at 4 k-points): 25 s on 16 vCPUs (Intel Xeon).", "Our DFT code, r²SCAN DFPT Γ-point phonons, permittivity and Born charges with their ground state (60 atoms, 36 k-points, further k-points of its own for the field's response): 2.7 min on 16 vCPUs (Intel Xeon).", "pydefect, finite-size charge corrections, 15 runs: 3 to 5 s each on 4 vCPUs, summing to 51 s.", "Its runs, timed or not, include those on the perfect crystal, and the semilocal search for the defect's structures."]}}